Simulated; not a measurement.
{"property": "core-level binding energies and their shifts (XPS)", "surface": "dried amorphous SiO₂, with strained, exposed Si and 1.4 free OH per nm²", "species": "Sn(NMe2)4 (tetrakis(dimethylamido)tin), adsorbed whole. Its Sn is bonded to 1 O of the surface; 2 of its N are each bonded to 1 Si of the surface.", "structure_from": "r²SCAN+rVV10 in our DFT code relaxed it, after a search with a learned potential. It's the lowest structure found in which the adsorbate stays whole, and its reactions, which may lead lower, weren't searched for.", "series": ["Core levels after adsorption of the compounds M(NMe2)4 on dried amorphous SiO₂, with strained, exposed Si and 1.4 free OH per nm², changing the central atom M", "Core levels after adsorption of Sn(NMe2)4 on amorphous SiO₂, changing how the surface is ended"], "slab": "The slab was cut from a glass that the learned potential PET-MAD-S 1.6 quenched from the melt, and that r²SCAN+rVV10 relaxed to zero stress. Its lower part is held, and the cut bonds there are capped with H or OH. That potential chose which silanols to condense, and annealed the top, and r²SCAN+rVV10 then chose among several forms. Here its cell has 58 O, 29 Si, 32 H, Sn, 8 C and 4 N in all, on 1.45 nm², which makes 0.69 of the added species per nm². This is one patch of 1.5 nm² of one glass, whose sites differ from each other and from other patches'. It has strained small rings, and hollows about 5 Å deep. Its two silanols are a vicinal pair, with no hydrogen bond. One top Si is strongly flattened, and may be unusually reactive. The clean face is metastable, as a rearranged form of a slab of 95 atoms lies about 2.4 eV lower in r²SCAN+rVV10.", "definition": "A binding energy is the energy that takes one electron out of that atom's core shell, with the other electrons relaxed and the nuclei held, as in the main line of an X-ray photoelectron spectrum (XPS). It counts from the clean face's vacuum level, with the substrate's own lines held where they are on the clean face, as spectra are aligned in practice. A measured spectrum counts from the sample's Fermi level, and so lies several eV lower, so it's the distances between the lines here, the substrate's included, that compare with one. A shift is this line less the other, so that a positive one is a higher binding energy. Its initial-state part is the change in the depth of the shell's Kohn–Sham level without a hole, and its final-state part is the rest, which is negative where the hole is better screened. Satellites, multiplets and vibrations are left out.", "method": "Plane-wave PAW DFT in VASP 6.6.1, in r²SCAN, HSE06 and PBEsol, all on that one structure, with a cutoff of 450 eV, real-space projectors, Gaussian smearing of 0.05 eV, the Γ point, and the Coulomb kernel cut off across the vacuum. The PAW files are O, Si_GW, H, Sn_d, C and N_GW. Each energy is the difference of two self-consistent total energies, with and without the hole (ΔSCF). The hole is spherical and has no spin, and the rest of the core is frozen. The runs have no spin. The electron leaves the slab. Our own classical correction turns the thin slab, with a hole in every cell, into a thick solid with one hole. It treats the hole as a charge in a layered dielectric (after Komsa and Pasquarello, Phys. Rev. Lett. 110, 095505, 2013), whose permittivity is the slab's own answer to a field in r²SCAN. With a hole the bands' fillings are held, with few or no empty bands, so VASP's warnings of too few bands and of their order are expected. The energy is minimised until a step gains under 3 meV, or for at most 16 steps (twice, if those still gain over 30), in PBEsol from the ground state's orbitals, and then in each other functional from the last one's. That aims at the state which grows out of the ground state, though where the hole pulls an empty level down, electrons can drift into it. Charges are Bader's, from critic2, and count the hole's own. They're only a rough guide to a shift, since a hole makes its atom's basin swell, and the border between two atoms of one element moves easily. So a species' gain of Bader electrons overstates what the hole draws from the slab, most of all where its atom is bonded to the surface. A bond here is a distance within about 0.4 Å of the sum of two covalent radii.", "scale": "The calculation gives only differences, so each functional is made to match one measured line of each element, which no shift depends on: Sn 3d5/2 at 484.9 eV from the Fermi level in white tin (as given by the X-Ray Data Booklet), with HSE06 made to match r²SCAN on SnMe4 gas instead; N 1s at 405.52 eV in NH3 gas (as given by Jana and Herbert, 2023); C 1s at 290.84 eV in CH4 gas (as given by Wang and Chong, 2025); Si 2p3/2 at 107.1 eV in SiH4 gas (our estimate from the 107.3 eV that Ozaki et al., 2016 give for Si 2p, which we take for the doublet's centre); O 1s at 539.9 eV in H2O gas (as given by Ozaki et al., 2016). ", "known_errors": "Our lab check was on OH, water and small molecules on oxides, half of them on TiO₂. r²SCAN missed 14 measured shifts between two lines of one element in one sample by 0.30 eV on average, or 11% of their mean size (HSE06 by 0.31 eV and PBEsol by 0.29 eV), and by 1.1 at most, and had the right sign in 14 of the 14 of 0.2 eV or more. It missed 4 distances between lines of unlike elements by 0.34 eV on average, or 0.16% (HSE06 by 0.26 eV and PBEsol by 0.53 eV), and by 0.5 at most. That met our own marks. It had no case like this one, with such a species on this sort of substrate, so these values' errors may be larger. The scale of Sn is set in a metallic crystal, and carries over to other materials less well. On such scales r²SCAN's binding energies of gases were off from measurements by -0.1 to +0.1 eV for Sn, -1.2 to -0.3 eV for Ti, -1.1 to -0.3 eV for Cr, +0.3 to +0.4 eV for Fe and +0.2 to +0.9 eV for Co (at most 0.3%), and no other element was tested. A distance between such a line and another element's has that error too, and shifts between like compounds should be surer. On the molecules by which we chose the PAW files, r²SCAN's shifts differed on average from those of all-electron PySCF, whose whole core relaxes, by 0.03 eV for Sn (1%; 5 molecules; 0.17 eV in the final-state part alone), 0.04 eV for N (1%; 8 molecules; 0.02 eV in the final-state part alone), 0.05 eV for C (1%; 10 molecules; 0.03 eV in the final-state part alone), 0.18 eV for Si (7%; 6 molecules; 0.11 eV in the final-state part alone) and 0.03 eV for O (2%; 8 molecules; 0.05 eV in the final-state part alone). In tests on a few insulators and semiconductors, a line moved by 0.03 eV on average and 0.16 at most with the holes twice as far apart, at the same coverage (21 holes, in PBEsol); by 0.03 eV on average and 0.10 at most with a thicker slab (9 holes, in PBEsol); by 0.01 eV on average and 0.08 at most with a finer k-mesh (15 holes, in PBEsol); by 0.03 eV on average and 0.13 at most with a cutoff of 600 eV and exact projectors (9 holes, in r²SCAN). Between our thin slabs of one compound, the distance of the substrate's own lines from each other varies by up to about 0.4 eV (0.7 in SrTiO₃). No shift of a surface species from a free molecule was checked against measurements, and such a one also has the error of the face's vacuum level. The lines are for this coverage, and include the field of the species in the other cells. In three PBEsol tests outside metals, a quarter of the coverage moved a line by 0.14 to 0.37 eV, or 14 to 27% of the species' change to the vacuum level. A line also depends on its structure: bonds 0.02 Å shorter moved one molecule's Hf 4f by 0.22 eV.", "substrate": {"about": "Its own lines are of a hole on one atom near the clean slab's middle, which is only 5 Å under its outermost atoms, moved by their initial-state shifts to the mean of that element's atoms there.", "binding_energy_eV": {"Si 2p3/2": {"r²SCAN": 108.81, "HSE06": 108.85, "PBEsol": 108.57}, "O 1s": {"r²SCAN": 538.17, "HSE06": 538.16, "PBEsol": 538.18}}, "standard_deviation_of_those_atoms'_levels_in_r²SCAN_eV": {"Si": 0.18, "O": 0.16}, "electronic_permittivity_in_the_slab's_middle_in_r²SCAN": 2.3, "change_of_the_vacuum_level_from_the_clean_face's_in_r²SCAN_eV": -1.4}, "lines": [{"line": "Sn 3d5/2", "atom": "Sn1", "which_is": "Sn in Sn(NMe2)4, bonded to 4 N, and to O of the surface", "atoms_like_it_with_itself": 1, "bond_lengths_ang": {"N": [2.01, 2.02, 2.28, 2.34], "surface O": [2.05]}, "height_over_the_clean_face's_outermost_heavy_atom_ang": 1.3, "binding_energy_eV": {"r²SCAN": 492.85, "HSE06": 493.03, "PBEsol": 492.6}, "shifts": [{"from": "free Sn(NMe2)4's Sn bonded to 4 N", "eV": {"r²SCAN": 1.37, "HSE06": 1.45, "PBEsol": 1.27}, "initial-state_part_in_r²SCAN_eV": 2.06, "final-state_part_in_r²SCAN_eV": -0.69}], "in_r²SCAN": {"bader_charge_without_and_with_the_hole_e": [2.17, 2.35], "species'_gain_of_bader_electrons_with_the_hole": 0.19, "correction_for_the_hole's_images_already_included_eV": 2.46}}, {"line": "N 1s", "atom": "N2", "which_is": "N in Sn(NMe2)4, bonded to 2 C and Sn, and to Si of the surface", "atoms_like_it_with_itself": 2, "bond_lengths_ang": {"C": [1.48, 1.49], "Sn": [2.34], "surface Si": [1.9]}, "height_over_the_clean_face's_outermost_heavy_atom_ang": 0.8, "binding_energy_eV": {"r²SCAN": 405.05, "HSE06": 405.17, "PBEsol": 405.17}, "shifts": [{"from": "free Sn(NMe2)4's N bonded to 2 C and Sn", "eV": {"r²SCAN": 1.68, "HSE06": 1.73, "PBEsol": 1.63}, "initial-state_part_in_r²SCAN_eV": 2.46, "final-state_part_in_r²SCAN_eV": -0.78}], "in_r²SCAN": {"bader_charge_without_and_with_the_hole_e": [-1.41, -1.28], "species'_gain_of_bader_electrons_with_the_hole": 0.19, "range_of_the_like_atoms'_initial-state_shifts_from_this_one_eV": [0.0, 0.12], "correction_for_the_hole's_images_already_included_eV": 2.42}}, {"line": "C 1s", "atom": "C3", "which_is": "C in Sn(NMe2)4, bonded to 3 H and N", "atoms_like_it_with_itself": 8, "bond_lengths_ang": {"H": [1.08, 1.09, 1.09], "N": [1.49]}, "height_over_the_clean_face's_outermost_heavy_atom_ang": 1.1, "binding_energy_eV": {"r²SCAN": 291.68, "HSE06": 291.74, "PBEsol": 291.63}, "shifts": [{"from": "free Sn(NMe2)4's C bonded to 3 H and N", "eV": {"r²SCAN": 0.72, "HSE06": 0.76, "PBEsol": 0.68}, "initial-state_part_in_r²SCAN_eV": 1.4, "final-state_part_in_r²SCAN_eV": -0.68}], "in_r²SCAN": {"bader_charge_without_and_with_the_hole_e": [0.29, -0.78], "species'_gain_of_bader_electrons_with_the_hole": 0.12, "range_of_the_like_atoms'_initial-state_shifts_from_this_one_eV": [-0.23, 0.3], "correction_for_the_hole's_images_already_included_eV": 2.44}}, {"line": "N 1s", "atom": "N4", "which_is": "N in Sn(NMe2)4, bonded to 2 C and Sn", "atoms_like_it_with_itself": 2, "bond_lengths_ang": {"C": [1.45, 1.45], "Sn": [2.01]}, "height_over_the_clean_face's_outermost_heavy_atom_ang": 2.6, "binding_energy_eV": {"r²SCAN": 404.33, "HSE06": 404.41, "PBEsol": 404.46}, "shifts": [{"from": "free Sn(NMe2)4's N bonded to 2 C and Sn", "eV": {"r²SCAN": 0.95, "HSE06": 0.97, "PBEsol": 0.91}, "initial-state_part_in_r²SCAN_eV": 1.51, "final-state_part_in_r²SCAN_eV": -0.56}], "in_r²SCAN": {"bader_charge_without_and_with_the_hole_e": [-1.31, -1.2], "species'_gain_of_bader_electrons_with_the_hole": 0.13, "range_of_the_like_atoms'_initial-state_shifts_from_this_one_eV": [0.0, 0.22], "correction_for_the_hole's_images_already_included_eV": 2.53}}, {"line": "Si 2p3/2", "atom": "Si5", "which_is": "surface Si bonded to 4 O, and to N of the species", "atoms_like_it_with_itself": 1, "bond_lengths_ang": {"O": [1.67, 1.69, 1.73, 1.78], "species N": [1.9]}, "height_over_the_clean_face's_outermost_heavy_atom_ang": -1.0, "binding_energy_eV": {"r²SCAN": 108.57, "HSE06": 108.65, "PBEsol": 108.33}, "shifts": [{"from": "the substrate's own line", "eV": {"r²SCAN": -0.24, "HSE06": -0.2, "PBEsol": -0.24}, "initial-state_part_in_r²SCAN_eV": 0.26, "final-state_part_in_r²SCAN_eV": -0.5}], "in_r²SCAN": {"bader_charge_without_and_with_the_hole_e": [3.19, 3.23], "correction_for_the_hole's_images_already_included_eV": 2.33}}, {"line": "Si 2p3/2", "atom": "Si6", "which_is": "surface Si bonded to 4 O, and to N of the species", "atoms_like_it_with_itself": 1, "bond_lengths_ang": {"O": [1.67, 1.71, 1.72, 1.95], "species N": [1.84]}, "height_over_the_clean_face's_outermost_heavy_atom_ang": -1.4, "binding_energy_eV": {"r²SCAN": 109.03, "HSE06": 109.12, "PBEsol": 108.76}, "shifts": [{"from": "the substrate's own line", "eV": {"r²SCAN": 0.22, "HSE06": 0.27, "PBEsol": 0.19}, "initial-state_part_in_r²SCAN_eV": 0.7, "final-state_part_in_r²SCAN_eV": -0.48}], "in_r²SCAN": {"bader_charge_without_and_with_the_hole_e": [3.2, 3.23], "correction_for_the_hole's_images_already_included_eV": 2.3}}, {"line": "O 1s", "atom": "O7", "which_is": "surface O bonded to 2 Si, and to Sn of the species", "atoms_like_it_with_itself": 1, "bond_lengths_ang": {"Si": [1.69, 1.95], "species Sn": [2.05]}, "height_over_the_clean_face's_outermost_heavy_atom_ang": -0.7, "binding_energy_eV": {"r²SCAN": 537.12, "HSE06": 537.15, "PBEsol": 537.16}, "shifts": [{"from": "the substrate's own line", "eV": {"r²SCAN": -1.05, "HSE06": -1.01, "PBEsol": -1.02}, "initial-state_part_in_r²SCAN_eV": -0.06, "final-state_part_in_r²SCAN_eV": -0.99}], "in_r²SCAN": {"bader_charge_without_and_with_the_hole_e": [-1.5, -0.91], "correction_for_the_hole's_images_already_included_eV": 2.35}}], "agreement_of_the_functionals": {"shifts_whose_sign_they_agree_on": 7, "shifts_whose_sign_they_disagree_on": 0, "their_mean_span": "0.08 eV, or 9% of the shifts' mean size"}, "clean_face's_top_atoms'_binding_energies_in_r²SCAN_eV": ["O bonded to H and Si, 0.3 Å deep: 538.64", "Si bonded to 4 O, 1.1 Å deep: 109.34", "O bonded to 2 Si, 1.6 Å deep: 537.91"], "structure": {"about": "In Å, with z along the outward normal. The atoms with lines are numbered, and the rest of the species and the slab's nearest atoms follow.", "cell_ang": [[12.048, 0.0, 0.0], [-0.184, 12.041, 0.0], [0.0, 0.0, 25.0]], "atoms": ["Sn1 0.00 0.00 0.00", "N2 -1.75 1.46 -0.50", "C3 -3.07 0.88 -0.16", "N4 1.02 1.15 1.29", "Si5 -1.17 1.39 -2.31", "Si6 1.06 -1.15 -2.71", "O7 0.19 0.44 -1.99", "C 1.75 2.32 0.83", "C 1.60 0.56 2.47", "H 2.83 2.13 0.75", "H 1.61 3.16 1.52", "H 1.41 2.64 -0.16", "H 1.11 -0.38 2.73", "H 1.51 1.24 3.33", "H 2.68 0.35 2.35", "C -1.47 -2.65 0.55", "N -0.90 -1.43 1.10", "C -1.60 -1.00 2.29", "H -0.99 -2.93 -0.38", "H -2.55 -2.56 0.36", "H -1.33 -3.48 1.26", "H -2.69 -0.93 2.14", "H -1.43 -1.71 3.11", "H -1.24 -0.02 2.63", "C 2.90 -0.44 -0.83", "N 1.65 -1.23 -0.97", "C 1.88 -2.59 -0.45", "H 3.69 -0.91 -1.43", "H 2.75 0.57 -1.19", "H 3.21 -0.42 0.21", "H 2.80 -3.01 -0.85", "H 1.06 -3.25 -0.73", "H 1.94 -2.56 0.64", "C -1.65 2.74 0.25", "H -3.25 1.01 0.91", "H -3.13 -0.18 -0.40", "H -3.87 1.39 -0.70", "H -0.67 3.18 0.16", "H -1.85 2.54 1.31", "H -2.39 3.45 -0.12", "O -1.53 1.79 -3.89", "O 1.82 -0.02 -3.68", "O -0.47 -1.91 -2.63", "O 2.07 -2.43 -3.24", "O -0.33 2.89 -2.08", "O -2.24 -0.02 -2.48", "O -3.33 -2.45 -2.27", "O 3.61 3.90 -1.27", "O -1.19 5.37 -1.77", "Si -0.84 1.22 -5.22", "O 3.94 -5.56 -1.79", "O -0.53 -0.37 -5.09", "O 1.39 4.97 -2.06", "Si -0.09 4.41 -2.52", "Si -2.08 -1.54 -2.92", "H 4.53 4.01 -1.02", "O 0.02 -2.92 -5.11", "Si 3.23 -2.82 -4.31", "Si 1.95 0.78 -5.08", "O 4.19 -1.56 -4.66", "O 4.22 -4.01 -3.81", "H -1.60 6.04 -2.32", "Si 5.10 -4.89 -2.78", "Si 2.99 5.07 -2.22"]}, "run_times": ["the ground state of a slab in VASP, in PBEsol and then r²SCAN and then HSE06, with its answer to a field (132 atoms): 1,581 s on 16 vCPUs (AMD EPYC).", "a core hole of a slab in VASP, in PBEsol and then r²SCAN and then HSE06, 7 runs (132 atoms): 611 to 1,144 s each on 16 vCPUs (AMD EPYC, Intel Xeon)."]}